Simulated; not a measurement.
{"formula": "RbLiF2", "space_group": "C2/c", "property": "spin–orbit splittings at the band edges", "method": {"name": "r²SCAN with spin–orbit coupling", "program": "dft", "known_error": "In our tests on 11 semiconductors with no atom heavier than tellurium, r²SCAN's split-off energies were typically 5% under the measured ones (in Carrier and Wei, arXiv:cond-mat/0403409), while its gaps are usually too narrow, and its spin splittings have had only one test against measurement (Sakano et al., arXiv:1205.3005)."}, "notes": ["The bands, and so the gap, were made self-consistent with spin–orbit coupling, with no atom moved.", "The crystal has an inversion, which with time reversal keeps every level twofold, so no band's spins are split.", "Coordinates of k are in the reciprocal axes of the conventional cell.", "The remaining notes are on the crystal's structure and ground state.", "The gap of a halide in r²SCAN is typically 25 to 35% too narrow, by our tests."], "values": {"r²SCAN_gap_without_the_coupling_eV": 7.31, "r²SCAN_gap_with_the_coupling_eV": 7.31, "valence_top_at": "near k = (0.13, 0.04, −0.17)", "conduction_bottom_at": "Γ", "valence_spin_splitting_meV": 0, "valence_spin_splitting_coefficient_α_eV_Å": 0, "conduction_spin_splitting_meV": 0, "conduction_spin_splitting_coefficient_α_eV_Å": 0}, "structure": {"cell": {"a": 5.784, "b": 11.101, "c": 7.797, "beta": 96.1}, "sites": [["Rb", "8f", 0.2322, 0.0909, 0.4319], ["Li", "8f", 0.2429, 0.1982, 0.8608], ["F", "4e", 0, 0.3139, 0.25], ["F", "4e", 0, 0.8862, 0.25], ["F", "8f", 0.2096, 0.3607, 0.9159]], "relaxed_in": "r²SCAN", "starting_structure": "a calculated one from the Materials Project"}, "ground_state": {"method": "r²SCAN", "program": "dft", "energy_above_hull_meV_per_atom": 4, "magnetic_order": "none"}, "notes_on_the_results": {"notes": ["Without the coupling, neither edge is a threefold level that lies clear of the other bands, so no split-off energy is given."]}, "run_times": {"this_property": ["r²SCAN+SOC single point with band energies (16 atoms, 45 k-points, with a search for the band edges over many further k-points): 14 s on 16 vCPUs (AMD EPYC)."]}}